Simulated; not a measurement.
{"formula": "ScTi9N9", "space_group": "P-1", "property": "electric field gradients and quadrupole couplings", "method": {"name": "r²SCAN", "program": "dft", "known_error": "In our tests on 74 crystals, 83 quadrupole couplings of various elements lay typically 10% from the measured ones, and within 25% four times in five, though small ones can be far off."}, "notes": ["The gradients are for atoms at rest. Vzz is the tensor's principal value of largest size. A coupling is the size of eQVzz/h, for the isotope's tabulated quadrupole moment Q (Stone, IAEA, INDC(NDS)-0833, 2021). A site's number counts its element's sites in the structure's order."], "caution": "Some of these results are doubtful; see the notes after them.", "structure": {"cell": {"a": 5.2, "b": 6.016, "c": 6.737, "alpha": 77.11, "beta": 75.06, "gamma": 73.17}, "sites": [["Sc", "1a", 0, 0, 0], ["Ti", "1c", 0, 0.5, 0], ["Ti", "2i", 0.1864, 0.297, 0.6015], ["Ti", "2i", 0.1913, 0.8074, 0.6059], ["Ti", "2i", 0.3924, 0.6034, 0.1905], ["Ti", "2i", 0.3968, 0.1009, 0.2067], ["N", "1f", 0.5, 0, 0.5], ["N", "2i", 0.098, 0.4005, 0.3006], ["N", "2i", 0.1016, 0.8974, 0.3066], ["N", "2i", 0.3065, 0.2051, 0.8962], ["N", "2i", 0.3067, 0.6933, 0.8984]], "relaxed_in": "r²SCAN", "starting_structure": "a calculated one from the Materials Project"}, "values": {"sites": {"Sc": {"Vzz_1e21_V_per_m2": 0.19, "asymmetry": 0.22, "Vzz_axis": "at 32° to its shortest bond (to N)", "isotope": "45Sc", "quadrupole_coupling_size_MHz": 1.02, "highest_NQR_line_MHz": 0.218}, "Ti1": {"Vzz_1e21_V_per_m2": 0.62, "asymmetry": 0.82, "isotope": "49Ti", "quadrupole_coupling_size_MHz": 3.68, "highest_NQR_line_MHz": 0.731}, "Ti2": {"Vzz_1e21_V_per_m2": 1.08, "asymmetry": 0.9, "isotope": "49Ti", "quadrupole_coupling_size_MHz": 6.46, "highest_NQR_line_MHz": 1.26}, "Ti3": {"Vzz_1e21_V_per_m2": 1.25, "asymmetry": 0.58, "isotope": "49Ti", "quadrupole_coupling_size_MHz": 7.46, "highest_NQR_line_MHz": 1.54}, "Ti4": {"Vzz_1e21_V_per_m2": 1.98, "asymmetry": 0.37, "isotope": "49Ti", "quadrupole_coupling_size_MHz": 11.8, "highest_NQR_line_MHz": 2.5}, "Ti5": {"Vzz_1e21_V_per_m2": -0.44, "asymmetry": 0.94, "isotope": "49Ti", "quadrupole_coupling_size_MHz": 2.63, "highest_NQR_line_MHz": 0.509}, "N1": {"Vzz_1e21_V_per_m2": 0.55, "asymmetry": 0.82, "isotope": "14N", "quadrupole_coupling_size_MHz": 0.273, "highest_NQR_line_MHz": 0.26}, "N2": {"Vzz_1e21_V_per_m2": -0.27, "asymmetry": 0.69, "isotope": "14N", "quadrupole_coupling_size_MHz": 0.136, "highest_NQR_line_MHz": 0.125}, "N3": {"Vzz_1e21_V_per_m2": -0.7, "asymmetry": 0.18, "isotope": "14N", "quadrupole_coupling_size_MHz": 0.344, "highest_NQR_line_MHz": 0.273}, "N4": {"Vzz_1e21_V_per_m2": -0.78, "asymmetry": 0.51, "isotope": "14N", "quadrupole_coupling_size_MHz": 0.385, "highest_NQR_line_MHz": 0.338}, "N5": {"Vzz_1e21_V_per_m2": -0.78, "asymmetry": 0.46, "isotope": "14N", "quadrupole_coupling_size_MHz": 0.385, "highest_NQR_line_MHz": 0.333}}}, "ground_state": {"method": "r²SCAN", "program": "dft", "energy_above_hull_meV_per_atom": 18, "magnetic_order": "none"}, "notes_on_the_results": {"notes": ["At Ti1, Ti2, Ti3, Ti4, Ti5, N1, N2, N3, N4 and N5, a coarser mesh of k-points may change the gradient by up to a quarter, or by 0.04 × 10²¹ V/m² where it is small.", "Where the asymmetry is near 1, Vzz's sign and axis say little."]}, "run_times": {"this_property": ["r²SCAN single point with electric field gradients, 2 runs (19 atoms): 22 s (480 k-points) and 52 s (960 k-points) on 16 vCPUs (AMD EPYC)."]}}